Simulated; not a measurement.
{"formula": "GeS", "space_group": "Pnma", "property": "relaxed structure and ground state", "method": {"name": "PBE", "program": "dft", "in_general": "The crystal is relaxed with density functional theory in a plane-wave PAW code, using PBE, a GGA functional, with spin. DFT starts from a learned potential's guess (PET-MAD or PET-OMat) where that lies near the starting structure, and from the starting structure too where the guess goes far. A few collinear magnetic orders are tried wherever a moment survives, and the relaxation keeps the starting symmetry unless such an order lowers it. All this is at 0 K, for perfectly ordered crystals, without zero-point energy, spin–orbit coupling, a Hubbard U or long-range dispersion forces."}, "values": {"volume_Å3_per_atom": 22.03, "density_g_per_cm3": 3.95, "formation_energy_eV_per_atom": -0.269, "band_gap_eV": 1.24, "least_direct_gap_eV": 1.24, "magnetic_order": "none"}, "structure": {"cell": {"a": 10.783, "b": 3.665, "c": 4.46}, "sites": [["Ge", "4c", 0.1259, 0.25, 0.1352], ["S", "4c", 0.347, 0.25, 0.9971]], "relaxed_in": "PBE", "starting_structure": "a measured one from the Crystallography Open Database", "before_relaxation": {"space_group": "Pnma", "cell": {"a": 10.47, "b": 3.641, "c": 4.297}, "sites": [["Ge", "4c", 0.122, 0.25, 0.127], ["S", "4c", 0.3491, 0.25, 0.9989]]}}, "measured": ["Measured at an unlisted temperature: a = 10.470 Å, b = 3.641 Å and c = 4.297 Å (Bissert and Hesse, Acta Crystallographica B 34, 1322, 1978; COD 2107064). The relaxed volume is 7.6% larger. In the measured cell, the relaxed fractional coordinates put every atom within 0.06 Å of its measured place."], "notes_on_the_results": {"notes": ["Relaxed GeS: space group Pnma, 8 atoms in the primitive cell, 22.03 Å³ per atom, 3.95 g/cm³", "Neighbours: Ge has 3 S at 2.46 Å [GeS₃ trigonal pyramid]. S has 3 Ge at 2.46 Å. The shortest Ge–Ge distance is 3.49 Å.", "The strongest bonds, judged by their lengths, form layers, and the shortest contact between those is Ge–S at 3.43 Å.", "Formation energy: −0.269 eV per atom, from Ge (space group Fd-3m) and orthorhombic S₈ (space group Fddd).", "Magnetism: no moments survive from a start with parallel spins.", "Band gap (PBE): 1.24 eV, direct, at Γ."]}, "run_times": {"this_calculation": ["PBE single point (8 atoms, 60 k-points, spin-polarised): 7 s on 4 vCPUs (Intel Xeon).", "PBE relaxation, 2 runs (8 atoms): 35 s (60 k-points, 13 steps) and 2.1 min (210 k-points, 9 steps) on 4 vCPUs (Intel Xeon).", "PBE single point with band energies, 6 runs (8 atoms, 60 k-points): from 3 s (bands at 6 k-points) to 21 s (bands at 94 k-points) on 4 vCPUs (Intel Xeon), summing to 52 s.", "Together these used 15 vCPU-minutes."]}}